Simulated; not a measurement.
{"material": "amorphous SiO₂/largely crystalline HfO₂ with an oxide layer of 50% P and 50% W", "family": "dipole layers between amorphous silica and largely crystalline hafnia", "design": {"dopant": "W", "codopant": "P", "share": 50}, "added_cations_1e14_per_cm2": {"P": 3.63, "W": 3.63}, "method": "Learned potentials made this structure. NEP89 quenched the two films, and PET-MAD relaxed them, and then, with every mass set to 25 u, melted the middle of the stack at 5000 K, held it at 3200 K for 4.5 ps, cooled it to 1400 K in 9 ps and then to 100 K, and relaxed it. r²SCAN at 500 eV (PAW, Γ point, dipole correction) then relaxed it for up to 12 steps, towards 0.12 eV/Å. Atoms tagged 0 stayed where the potentials put them, and those tagged 2 moved as one body. The undoped stacks' and crystalline oxides' values were calculated beforehand in the DFT code, with the same PAW files. A threshold shift is the vacuum step of a blank, which is the same stack with a layer of HfO₂, less this stack's. In trials with P alone, no chain of bonds joined the silica to the hafnia in 3 of 16 cells. The shift of such a cell is that of two separate faces with the oxide between them, and not of a bonded gate stack.", "check_against_measurements": "This method missed its check: for six elements, differences between mean shifts were 0.32 V off, where 0.25 was allowed and predicting no change gives 0.44. That supports a large change's direction, and not its size. The other quantities are unchecked. No measured shift was compared for P. No measured shift was compared for W.", "limits": "There is no silicon channel, gate metal or fixed charge, and the layer was put at the interface by hand. The potentials have no explicit long-range electrostatics. PET-MAD's energies favour large dipoles more than r²SCAN's do, so it probably exaggerates differences between layers. The slab's free faces can set its gap. The melt's height is fixed by an assumed volume for each oxide, which the added thickness mostly repeats.", "note": "This is one small glass. Its step scatters from glass to glass by 0.6 to 1.2 V, depending on the layer, so only the mean of many is a prediction. A state's shares are as the DFT code divides it among the atoms, and another division would give other shares.", "zero_of_the_shifts": "The blank only adds HfO₂ to HfO₂, which should shift nothing, yet its vacuum step lies 0.26 ± 0.05 V from that of the stack with no layer, for an unknown cause. So the zero of these shifts is unsure by about that much, and those from the blank were mostly more negative than the measured ones.", "threshold_shift_of_all_cells_V": {"mean": -0.335, "standard_error": 0.097, "cells": 124, "mean_from_the_stack_with_no_layer": -0.058}, "r2SCAN": {"vacuum_step_hafnia_less_silica_eV": -0.481, "slab_gap_eV": 2.574, "highest_filled_state_shares": {"Si": 0.0, "O": 0.95, "Hf": 0.05, "P": 0.0, "W": 0.0}, "lowest_empty_state_shares": {"Si": 0.03, "O": 0.39, "Hf": 0.0, "P": 0.0, "W": 0.58}, "threshold_shift_V": -1.213, "largest_force_left_eV_per_angstrom": 0.118, "dopants": {"P": {"effective_coordination_number": 3.82, "oxygen_bond_angstrom": 1.536, "share_of_its_oxygens_on_Si": 0.27, "share_of_its_oxygens_on_Hf": 0.27}, "W": {"effective_coordination_number": 4.05, "oxygen_bond_angstrom": 1.814, "share_of_its_oxygens_on_Si": 0.37, "share_of_its_oxygens_on_Hf": 0.32}}, "Si_O_Si_bridges": 43, "oxygens_on_one_Si": 10, "O_O_bonds": 0}, "structure_from_the_learned_potentials": {"cell_angstrom": [10.5, 10.5, 31.0], "elements": "Si O O O O O Si O O O O O Si Si O Si O O O Si O O O Si O Si Si Si O O Si Si O Si Si Si O O O Si Si O Si O O Si O O O O O Si O Si O O O O Si O Si O Si O O O O O O O O O O O O O O O Hf Hf O O O O O Hf Hf Hf Hf O O O O O O O Hf O Hf Hf O Hf O Hf Hf O O O O O Hf O O O O O O Hf O O O Hf O O Hf Hf O Hf O O Hf O Hf Hf O Hf O O O O O O Hf Hf P P O O O O O P O W W O O W O W O P O O O O O O O O O O O O", "tags": "110111110011111110000100100001110110001000001000001010101010001011100111111222121221212111212211212222212221112112122112121111122212212211122211111111111111111111111111111111", "positions_angstrom": [[9.609, 2.606, 11.656], [5.438, 5.546, 13.187], [5.498, 1.942, 7.98], [5.407, 8.458, 12.145], [6.179, 3.568, 11.638], [3.708, 7.718, 10.148], [3.4, 6.172, 9.805], [1.338, 7.996, 12.018], [8.62, 5.064, 6.88], [3.021, 6.167, 8.187], [2.695, 1.529, 12.262], [6.701, 2.426, 14.052], [4.831, 8.748, 10.646], [6.671, 2.254, 12.429], [5.85, 9.27, 14.674], [8.706, 5.566, 10.825], [4.675, 5.404, 10.524], [2.45, 4.68, 5.978], [6.457, 4.384, 8.209], [3.416, 8.642, 6.441], [3.221, 0.674, 7.62], [8.486, 5.837, 9.26], [1.993, 8.897, 7.237], [6.089, 3.212, 7.158], [9.92, 6.547, 11.264], [8.752, 9.887, 7.502], [2.376, 6.126, 6.672], [6.188, 8.374, 7.992], [5.011, 3.895, 6.154], [3.91, 2.0, 10.096], [5.024, 6.106, 14.643], [4.011, 1.092, 11.416], [9.232, 0.253, 6.203], [5.848, 5.144, 11.672], [0.88, 6.998, 10.776], [0.744, 7.982, 7.764], [3.233, 3.182, 7.973], [9.786, 8.64, 7.675], [0.886, 7.758, 9.368], [7.53, 5.58, 7.996], [8.826, 3.444, 6.782], [0.48, 1.343, 7.82], [0.002, 1.269, 6.261], [3.533, 9.895, 5.411], [2.02, 5.827, 10.634], [3.462, 3.5, 6.374], [7.404, 2.807, 6.31], [4.726, 8.61, 7.375], [8.807, 0.345, 8.822], [3.287, 2.171, 5.467], [0.275, 6.245, 17.421], [3.953, 1.818, 8.522], [8.19, 1.844, 11.998], [2.821, 0.724, 6.014], [3.96, 5.059, 15.239], [9.991, 2.781, 5.854], [5.447, 1.199, 12.179], [9.069, 2.975, 8.324], [4.798, 8.812, 13.606], [6.768, 6.92, 7.574], [9.789, 1.638, 8.881], [0.836, 6.633, 6.834], [2.446, 4.724, 14.747], [7.237, 9.408, 7.328], [3.992, 10.118, 10.762], [10.272, 1.843, 10.384], [9.233, 4.093, 11.183], [3.229, 7.18, 5.76], [1.272, 0.677, 5.5], [7.251, 5.926, 11.446], [8.681, 1.888, 15.521], [6.064, 8.666, 9.595], [0.981, 8.793, 21.598], [8.906, 5.426, 21.9], [2.418, 5.615, 18.242], [10.05, 5.348, 25.54], [1.993, 5.354, 25.579], [7.562, 3.606, 23.771], [2.436, 1.69, 19.991], [0.845, 0.098, 25.16], [7.539, 1.84, 17.822], [10.088, 3.598, 23.582], [1.995, 8.848, 25.579], [6.106, 6.788, 15.611], [4.795, 5.36, 25.521], [10.345, 0.11, 21.401], [3.426, 8.853, 24.045], [10.161, 3.691, 21.414], [2.437, 5.35, 20.415], [0.963, 5.397, 21.811], [4.797, 1.859, 25.523], [1.206, 0.031, 19.848], [10.087, 7.1, 23.583], [4.836, 7.105, 23.562], [0.697, 4.296, 19.633], [6.248, 1.833, 21.751], [8.678, 5.356, 24.067], [6.832, 5.138, 18.256], [8.678, 1.856, 24.067], [0.846, 7.101, 25.162], [7.564, 7.108, 23.772], [6.086, 0.108, 25.154], [4.795, 8.857, 25.519], [2.436, 8.892, 20.142], [0.847, 3.6, 25.162], [2.307, 0.1, 23.761], [4.835, 3.603, 23.566], [0.926, 2.045, 21.297], [8.931, 7.153, 19.943], [3.578, 7.08, 20.14], [6.088, 3.607, 25.154], [8.981, 1.843, 21.915], [6.221, 8.858, 21.74], [7.235, 5.358, 25.584], [3.666, 1.758, 21.843], [2.31, 3.603, 23.764], [10.051, 8.856, 25.539], [7.588, 8.858, 20.186], [6.178, 5.149, 21.394], [1.997, 1.849, 25.579], [3.685, 8.912, 21.871], [6.088, 7.108, 25.151], [3.763, 5.303, 21.978], [8.758, 3.906, 13.989], [5.076, 7.089, 21.464], [7.687, 5.546, 20.111], [6.045, 2.961, 19.544], [3.427, 1.852, 24.047], [7.238, 1.859, 25.589], [7.56, 0.109, 23.773], [4.977, 3.473, 21.437], [7.235, 8.859, 25.585], [3.426, 5.355, 24.047], [5.064, 0.067, 21.433], [2.307, 7.103, 23.76], [8.678, 8.858, 24.065], [8.933, 8.831, 21.9], [4.738, 3.439, 17.252], [3.418, 3.589, 20.083], [4.834, 0.106, 23.566], [10.055, 1.85, 25.535], [10.086, 0.096, 23.58], [10.257, 7.129, 21.485], [7.656, 1.707, 20.269], [7.903, 3.087, 14.851], [1.752, 2.163, 13.372], [8.587, 3.612, 20.074], [1.638, 1.351, 14.568], [1.894, 6.124, 14.063], [2.43, 3.594, 13.562], [4.062, 7.424, 14.233], [1.422, 6.858, 18.184], [2.088, 8.198, 17.964], [2.079, 7.959, 13.699], [6.352, 3.494, 17.758], [8.579, 8.077, 15.457], [1.768, 2.485, 18.164], [0.898, 4.01, 17.729], [9.786, 3.587, 17.432], [7.075, 8.498, 16.087], [1.556, 4.236, 15.964], [8.389, 0.934, 16.79], [7.218, 8.43, 17.845], [1.078, 7.024, 19.757], [7.17, 3.78, 16.01], [7.347, 10.449, 16.207], [3.29, 9.442, 13.439], [0.992, 8.626, 14.774], [9.616, 0.412, 17.359], [6.414, 7.173, 19.971], [0.373, 2.513, 12.693], [8.915, 0.073, 20.027], [3.701, 0.05, 19.851], [6.431, 0.053, 19.888]]}, "structure_after_r2SCAN": {"cell_angstrom": [10.5, 10.5, 31.0], "elements": "Si O O O O O Si O O O O O Si Si O Si O O O Si O O O Si O Si Si Si O O Si Si O Si Si Si O O O Si Si O Si O O Si O O O O O Si O Si O O O O Si O Si O Si O O O O O O O O O O O O O O O Hf Hf O O O O O Hf Hf Hf Hf O O O O O O O Hf O Hf Hf O Hf O Hf Hf O O O O O Hf O O O O O O Hf O O O Hf O O Hf Hf O Hf O O Hf O Hf Hf O Hf O O O O O O Hf Hf P P O O O O O P O W W O O W O W O P O O O O O O O O O O O O", "tags": "110111110011111110000100100001110110001000001000001010101010001011100111111222121221212111212211212222212221112112122112121111122212212211122211111111111111111111111111111111", "positions_angstrom": [[9.503, 2.473, 11.681], [5.322, 5.281, 13.142], [5.498, 1.942, 7.98], [5.335, 8.433, 12.136], [6.114, 3.388, 11.536], [3.699, 7.589, 10.192], [3.352, 6.071, 9.805], [1.265, 7.893, 11.992], [8.62, 5.064, 6.88], [3.021, 6.167, 8.187], [2.561, 1.42, 12.213], [6.532, 2.206, 13.967], [4.764, 8.69, 10.636], [6.564, 2.072, 12.349], [5.664, 9.032, 14.718], [8.638, 5.453, 10.848], [4.601, 5.24, 10.483], [2.45, 4.68, 5.978], [6.457, 4.384, 8.209], [3.416, 8.642, 6.441], [3.221, 0.674, 7.62], [8.459, 5.778, 9.283], [1.993, 8.897, 7.237], [6.089, 3.212, 7.158], [9.868, 6.426, 11.263], [8.752, 9.887, 7.502], [2.376, 6.126, 6.672], [6.188, 8.374, 7.992], [5.011, 3.895, 6.154], [3.845, 1.928, 10.09], [4.848, 5.876, 14.564], [3.878, 0.972, 11.379], [9.232, 0.253, 6.203], [5.767, 4.957, 11.624], [0.812, 6.899, 10.749], [0.744, 7.982, 7.764], [3.233, 3.182, 7.973], [9.786, 8.64, 7.675], [0.845, 7.706, 9.364], [7.53, 5.58, 7.996], [8.826, 3.444, 6.782], [0.48, 1.343, 7.82], [0.002, 1.269, 6.261], [3.533, 9.895, 5.411], [1.949, 5.729, 10.588], [3.462, 3.5, 6.374], [7.404, 2.807, 6.31], [4.726, 8.61, 7.375], [8.807, 0.345, 8.822], [3.287, 2.171, 5.467], [-0.062, 5.915, 17.355], [3.953, 1.818, 8.522], [8.087, 1.67, 11.918], [2.821, 0.724, 6.014], [3.753, 4.879, 15.175], [9.991, 2.781, 5.854], [5.336, 1.028, 12.095], [9.069, 2.975, 8.324], [4.66, 8.643, 13.59], [6.768, 6.92, 7.574], [9.789, 1.638, 8.881], [0.836, 6.633, 6.834], [2.225, 4.573, 14.723], [7.237, 9.408, 7.328], [3.832, 10.006, 10.711], [10.252, 1.826, 10.386], [9.137, 3.981, 11.248], [3.229, 7.18, 5.76], [1.272, 0.677, 5.5], [7.157, 5.777, 11.432], [8.422, 1.582, 15.475], [6.012, 8.655, 9.592], [0.64, 8.421, 21.531], [8.554, 5.051, 21.826], [2.085, 5.271, 18.18], [9.703, 4.974, 25.467], [1.646, 4.98, 25.506], [7.214, 3.232, 23.698], [2.091, 1.322, 19.916], [0.498, -0.276, 25.087], [7.283, 1.546, 17.779], [9.74, 3.223, 23.51], [1.647, 8.473, 25.507], [5.908, 6.533, 15.562], [4.447, 4.986, 25.448], [9.995, -0.257, 21.332], [3.078, 8.478, 23.972], [9.809, 3.321, 21.336], [2.096, 4.992, 20.346], [0.612, 5.018, 21.731], [4.449, 1.485, 25.45], [0.861, -0.331, 19.794], [9.74, 6.726, 23.51], [4.488, 6.73, 23.49], [0.357, 3.929, 19.53], [5.897, 1.478, 21.672], [8.331, 4.981, 23.994], [6.448, 4.813, 18.201], [8.33, 1.482, 23.994], [0.498, 6.726, 25.089], [7.216, 6.733, 23.699], [5.738, -0.266, 25.082], [4.447, 8.483, 25.446], [2.088, 8.532, 20.073], [0.499, 3.225, 25.089], [1.96, -0.274, 23.689], [4.487, 3.229, 23.494], [0.575, 1.692, 21.212], [8.592, 6.776, 19.884], [3.238, 6.717, 20.07], [5.74, 3.232, 25.082], [8.633, 1.478, 21.835], [5.874, 8.5, 21.672], [6.887, 4.983, 25.511], [3.311, 1.386, 21.758], [1.962, 3.229, 23.692], [9.703, 8.482, 25.466], [7.249, 8.494, 20.126], [5.823, 4.775, 21.32], [1.649, 1.475, 25.506], [3.339, 8.548, 21.793], [5.74, 6.733, 25.079], [3.411, 4.939, 21.902], [8.589, 3.652, 14.018], [4.728, 6.728, 21.396], [7.34, 5.187, 20.06], [5.676, 2.591, 19.456], [3.079, 1.478, 23.975], [6.89, 1.485, 25.516], [7.212, -0.265, 23.7], [4.62, 3.111, 21.371], [6.887, 8.485, 25.512], [3.078, 4.981, 23.974], [4.718, -0.296, 21.359], [1.959, 6.728, 23.687], [8.33, 8.484, 23.993], [8.596, 8.469, 21.828], [4.453, 3.083, 17.098], [3.065, 3.228, 20.012], [4.486, -0.268, 23.493], [9.707, 1.475, 25.463], [9.738, -0.278, 23.507], [9.914, 6.762, 21.422], [7.31, 1.341, 20.198], [7.7, 2.828, 14.842], [1.641, 2.03, 13.365], [8.239, 3.25, 19.984], [1.662, 1.247, 14.584], [1.678, 6.018, 14.112], [2.21, 3.512, 13.465], [3.928, 7.189, 14.048], [1.08, 6.508, 18.125], [1.755, 7.84, 17.9], [1.93, 7.828, 13.696], [6.034, 3.157, 17.703], [8.385, 7.778, 15.451], [1.474, 2.121, 18.052], [0.626, 3.658, 17.645], [9.528, 3.251, 17.266], [6.881, 8.198, 16.082], [1.344, 4.002, 15.903], [8.177, 0.662, 16.776], [7.002, 8.092, 17.839], [0.732, 6.662, 19.691], [6.924, 3.492, 15.979], [7.167, 10.135, 16.229], [3.162, 9.298, 13.482], [0.832, 8.547, 14.73], [9.429, 0.198, 17.341], [6.074, 6.81, 19.913], [0.203, 2.254, 12.765], [8.574, -0.29, 19.952], [3.354, -0.312, 19.771], [6.087, -0.307, 19.815]]}, "run_times": ["melt and quench of 2 cells with the learned potential PET-MAD, 64 runs (174 atoms): 2,220 to 6,675 s each on 4 vCPUs (AMD EPYC, Intel Xeon).", "r²SCAN relaxation, 128 runs (174 atoms): 137 to 687 s each on 16 vCPUs (AMD EPYC, Intel Xeon).", "HSE06 single point, 4 runs (174 atoms): 412 to 804 s each on 16 vCPUs (AMD EPYC, Intel Xeon)."]}